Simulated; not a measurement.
{"formula": "Cs2Cu2TiSe4", "space_group": "P4_2/mcm", "property": "infrared spectrum", "method": {"name": "r²SCAN+rVV10, from the harmonic vibrations at Γ and the Born charges, with the response to a field in r²SCAN", "program": "dft", "known_error": "In our tests of r²SCAN on 200 measured infrared and Raman lines of 41 crystals, half of the frequencies were within 1.6% and nine in ten within 7%, soft ones worst, but no intensity was compared with a measurement."}, "notes": ["Only a few kinds of bond are examined in naming a mode's motion, so it may also stretch others.", "The lines are at their harmonic, transverse frequencies. Stability away from Γ wasn't calculated. Intensities are areas, averaged over directions and for a mole of the formula as it's written. A relative one has the largest as 100, and is null where symmetry forbids the line. Brackets give the direction of the field that is absorbed. Only the main shares of the kinetic energy are given.", "The remaining notes are on the crystal's structure and ground state.", "r²SCAN+rVV10 puts Cu's and Ag's filled d levels too high, so such a compound's gap is typically 0.6 to 1.1 eV too narrow, and can close."], "structure": {"cell": {"a": 5.815, "c": 14.292}, "sites": [["Cs", "4i", 0.2592, 0.2592, 0], ["Cu", "4e", 0, 0.5, 0.25], ["Ti", "2b", 0, 0, 0.25], ["Se", "8o", 0.242, 0.242, 0.3439]], "relaxed_in": "r²SCAN+rVV10", "starting_structure": "a measured one from the Crystallography Open Database"}, "values": {"infrared_active_lines": 11, "strongest_line_cm-1": 347, "its_intensity_km_per_mol": 432, "total_intensity_km_per_mol": 764, "highest_polar_longitudinal_frequency_cm-1": 358, "lines": [{"frequency_cm-1": 40, "symmetry": "Eg", "relative_intensity": null, "raman_active": true, "kinetic_energy": "Se 57%, Cu 30%"}, {"frequency_cm-1": 50, "symmetry": "Eu (⊥ c)", "relative_intensity": 0, "raman_active": false, "kinetic_energy": "Cs 91%"}, {"frequency_cm-1": 57, "symmetry": "B2g", "relative_intensity": null, "raman_active": true, "kinetic_energy": "Se 55%, Cu 30%"}, {"frequency_cm-1": 60, "symmetry": "Eg", "relative_intensity": null, "raman_active": true, "kinetic_energy": "Cs 95%"}, {"frequency_cm-1": 62, "symmetry": "A2g", "relative_intensity": null, "raman_active": false, "kinetic_energy": "Cs 76%"}, {"frequency_cm-1": 67, "symmetry": "Eu (⊥ c)", "relative_intensity": 13, "raman_active": false, "kinetic_energy": "Cs 65%, Se 17%, Cu 16%"}, {"frequency_cm-1": 68, "symmetry": "B1g", "relative_intensity": null, "raman_active": true, "kinetic_energy": "Cs 99%"}, {"frequency_cm-1": 73, "symmetry": "A1g", "relative_intensity": null, "raman_active": true, "kinetic_energy": "Cs 98%"}, {"frequency_cm-1": 74, "symmetry": "B2g", "relative_intensity": null, "raman_active": true, "kinetic_energy": "Cs 85%"}, {"frequency_cm-1": 76, "symmetry": "B1u", "relative_intensity": null, "raman_active": false, "kinetic_energy": "Cs 93%"}, {"frequency_cm-1": 80, "symmetry": "A2u (∥ c)", "relative_intensity": 16, "raman_active": false, "kinetic_energy": "Cs 60%, Se 25%, Cu 15%"}, {"frequency_cm-1": 80, "symmetry": "B2u", "relative_intensity": null, "raman_active": false, "kinetic_energy": "Cu 68%, Se 32%"}, {"frequency_cm-1": 80, "symmetry": "Eg", "relative_intensity": null, "raman_active": true, "kinetic_energy": "Se 65%, Cu 33%"}, {"frequency_cm-1": 83, "symmetry": "Eu (⊥ c)", "relative_intensity": 0, "raman_active": false, "kinetic_energy": "Se 59%, Cu 32%"}, {"frequency_cm-1": 85, "symmetry": "A2g", "relative_intensity": null, "raman_active": false, "kinetic_energy": "Cu 57%, Cs 23%, Se 20%"}, {"frequency_cm-1": 107, "symmetry": "A2u (∥ c)", "relative_intensity": 3, "raman_active": false, "kinetic_energy": "Se 77%, Ti 18%"}, {"frequency_cm-1": 108, "symmetry": "B2g", "relative_intensity": null, "raman_active": true, "kinetic_energy": "Se 78%, Ti 19%"}, {"frequency_cm-1": 132, "symmetry": "Eg", "relative_intensity": null, "raman_active": true, "kinetic_energy": "Se 50%, Cu 43%"}, {"frequency_cm-1": 132, "symmetry": "A1g", "relative_intensity": null, "raman_active": true, "kinetic_energy": "Se 98%"}, {"frequency_cm-1": 133, "symmetry": "Eu (⊥ c)", "relative_intensity": 6, "raman_active": false, "kinetic_energy": "Cu 47%, Se 46%"}, {"frequency_cm-1": 133, "symmetry": "B1u", "relative_intensity": null, "raman_active": false, "kinetic_energy": "Se 94%"}, {"frequency_cm-1": 145, "symmetry": "Eg", "relative_intensity": null, "raman_active": true, "kinetic_energy": "Cu 52%, Se 43%", "motion": "stretches Cu–Se"}, {"frequency_cm-1": 147, "symmetry": "Eu (⊥ c)", "relative_intensity": 4, "raman_active": false, "kinetic_energy": "Cu 47%, Se 46%", "motion": "stretches Cu–Se"}, {"frequency_cm-1": 150, "symmetry": "A2u (∥ c)", "relative_intensity": 4, "raman_active": false, "kinetic_energy": "Cu 66%, Se 28%", "motion": "stretches Cu–Se"}, {"frequency_cm-1": 152, "symmetry": "B2g", "relative_intensity": null, "raman_active": true, "kinetic_energy": "Cu 63%, Se 30%", "motion": "stretches Cu–Se"}, {"frequency_cm-1": 166, "symmetry": "B2u", "relative_intensity": null, "raman_active": false, "kinetic_energy": "Se 68%, Cu 32%", "motion": "stretches Cu–Se"}, {"frequency_cm-1": 166, "symmetry": "A2g", "relative_intensity": null, "raman_active": false, "kinetic_energy": "Se 68%, Cu 31%", "motion": "stretches Cu–Se"}, {"frequency_cm-1": 173, "symmetry": "A1u", "relative_intensity": null, "raman_active": false, "kinetic_energy": "Se 100%", "motion": "stretches Cu–Se"}, {"frequency_cm-1": 173, "symmetry": "B1g", "relative_intensity": null, "raman_active": true, "kinetic_energy": "Se 99%", "motion": "stretches Cu–Se"}, {"frequency_cm-1": 177, "symmetry": "Eg", "relative_intensity": null, "raman_active": true, "kinetic_energy": "Se 60%, Cu 39%", "motion": "stretches Cu–Se"}, {"frequency_cm-1": 177, "symmetry": "Eu (⊥ c)", "relative_intensity": 9, "raman_active": false, "kinetic_energy": "Se 60%, Cu 38%", "motion": "stretches Cu–Se"}, {"frequency_cm-1": 228, "symmetry": "A1g", "relative_intensity": null, "raman_active": true, "kinetic_energy": "Se 100%"}, {"frequency_cm-1": 228, "symmetry": "B1u", "relative_intensity": null, "raman_active": false, "kinetic_energy": "Se 99%"}, {"frequency_cm-1": 338, "symmetry": "A2u (∥ c)", "relative_intensity": 20, "raman_active": false, "kinetic_energy": "Ti 71%, Se 28%", "motion": "stretches Ti–Se"}, {"frequency_cm-1": 344, "symmetry": "Eg", "relative_intensity": null, "raman_active": true, "kinetic_energy": "Ti 76%, Se 22%", "motion": "stretches Ti–Se"}, {"frequency_cm-1": 344, "symmetry": "B2g", "relative_intensity": null, "raman_active": true, "kinetic_energy": "Ti 69%, Se 30%", "motion": "stretches Ti–Se"}, {"frequency_cm-1": 347, "symmetry": "Eu (⊥ c)", "relative_intensity": 100, "raman_active": false, "kinetic_energy": "Ti 75%, Se 23%", "motion": "stretches Ti–Se"}]}, "ground_state": {"method": "r²SCAN+rVV10", "program": "dft", "energy_above_hull_meV_per_atom": 0, "magnetic_order": "none"}, "notes_on_the_results": {"notes": ["By symmetry, the optical modes are 3A1g + 2B1g + 5B2g + 7Eg, seen in Raman spectra alone; 4A2u + 7Eu, seen in infrared spectra alone; and A1u + 3A2g + 3B1u + 2B2u, seen in neither.", "The Born charges, as means over directions and each element's atoms, are 1.46 for Cs, 0.41 for Cu, 1.95 for Ti and −1.42 for Se. A line's dipole needn't follow from the mean Born charges, since their principal values run from 1.23 to 1.90 for Cs, from 1.12 to 2.36 for Ti and from −2.48 to −0.65 for Se."]}, "run_times": {"this_property": ["r²SCAN+rVV10 finite-difference Γ-point phonons with their ground state (18 atoms, 32 k-points): 46 s on 16 vCPUs (AMD EPYC).", "r²SCAN DFPT permittivity and Born charges with their ground state (18 atoms, 32 k-points, further k-points of its own for the field's response): 49 s on 16 vCPUs (AMD EPYC).", "Together these used 25 vCPU-minutes."]}}